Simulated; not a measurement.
{"formula": "RbMn(CN)3", "space_group": "P2_1/c", "property": "band gap and magnetic moments under pressure", "method": {"name": "r²SCAN, from cells of slightly less and more volume with the shape and atoms relaxed, at 0 K", "program": "dft", "known_error": "In our tests of r²SCAN on nine mostly stiff crystals without moments, the gap's dE/d ln V was on average 1.0 eV from the measured one and its dE/dP 7 meV per GPa, though a soft crystal's error per GPa can be many times that, and those tests say nothing of a magnet's slopes."}, "notes": ["The remaining notes are on the crystal's structure and ground state.", "r²SCAN can choose the wrong magnetic order, or give one to a crystal that really has none."], "caution": "The crystal's structure or ground state is in some doubt; see the notes after the results.", "structure": {"cell": {"a": 6.989, "b": 7.459, "c": 12.346, "beta": 123.81}, "sites": [["Rb", "4e", 0.2272, 0.0632, 0.7471], ["Mn", "2a", 0, 0, 0], ["Mn", "2d", 0.5, 0, 0.5], ["C", "4e", 0.2548, 0.1528, 0.4731], ["C", "4e", 0.3227, 0.7152, 0.9719], ["C", "4e", 0.3644, 0.0103, 0.3151], ["N", "4e", 0.1074, 0.2475, 0.4575], ["N", "4e", 0.2154, 0.6546, 0.4547], ["N", "4e", 0.2849, 0.0204, 0.203]], "relaxed_in": "r²SCAN", "starting_structure": "a measured one from the Crystallography Open Database"}, "values": {"gap_slope_with_pressure_meV_per_GPa": -130, "gap_slope_with_log_volume_eV": 3.49, "least_direct_gap_slope_with_log_volume_eV": 2.35, "log_moment_slope_with_log_volume": 0.22, "hydrostatic_bulk_modulus_GPa": 26.8}, "ground_state": {"method": "r²SCAN", "program": "dft", "energy_above_hull_meV_per_atom": 114, "band_gap_eV": 0.36, "magnetic_order": "ferrimagnetic"}, "notes_on_the_results": {"notes": ["With 1% less and more volume (steps of 0.01 in ln V), and the shape and atoms relaxed, in the same magnetic order, the pressure changes by +0.27 and −0.27 GPa, which is a bulk modulus of 26.8 GPa. Each 1% of volume changes a by 0.43%, b by 0.25% and c by 0.31%, and the angles too.", "The r²SCAN gap changes by −35 meV when squeezed and by +34 meV when stretched, so dE/d ln V is 3.49 eV and dE/dP is −129.9 meV per GPa.", "The least direct gap changes by −24 meV when squeezed and by +24 meV when stretched, so its dE/d ln V is 2.35 eV and its dE/dP is −87.7 meV per GPa.", "The integral of the spin density's size, which is 0.39 μB per atom, changes by −0.23% when squeezed and by +0.21% when stretched, so d ln m/d ln V is 0.22. The net moment doesn't change.", "The remaining notes are on the crystal's structure and ground state.", "Without a U, the gap in r²SCAN of a compound with moments on an open d shell can be several times too narrow."]}, "run_times": {"this_property": ["r²SCAN relaxation in a fixed cell, 9 runs (32 atoms, 72 k-points, spin-polarised): from 46 s (2 steps) to 2.0 min (6 steps) on 16 vCPUs (AMD EPYC), summing to 10 min.", "r²SCAN single point with band energies, 3 runs (32 atoms, 72 k-points, bands at 40 k-points, spin-polarised): 37 to 49 s each on 16 vCPUs (AMD EPYC), summing to 2.2 min.", "Together these used 3.4 vCPU-hours."]}}